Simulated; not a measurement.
{"formula": "Pd2ZrTe3", "space_group": "P2_1/m", "property": "orbital make-up of the electronic states", "method": {"name": "r²SCAN+rVV10, with Löwdin's projections of the states", "program": "our DFT code", "known_error": "In our tests on 61 crystals, our DFT code and VASP agreed within 0.05 eV on a centre and 1 point on a share nine times in ten, but another choice of orbitals often changes a share by 10 to 60% of itself, and typically moves a centre by 0.1 eV, or by 0.3 for an early metal's d and 0.7 for a metal's p."}, "notes": ["Our DFT code projects the states on free atoms' orbitals, made orthogonal by Löwdin's method, and our own script averages over energy, so counts and shares are approximate.", "A shell's centre is the mean energy of the middle 80% of its filled states, over all its element's atoms, and its marks are the means around their 10% and 90% points. Its count includes its share of the bonds, so a formally empty shell has one too.", "Energies are from the Fermi level, and states are counted down to −12 eV, or −17 for Zr 4d, Te 5s and Te 5p. A shell may have gaps between its marks, so its centre is a mean and needn't be a level. Weight in a distant band can pull a mark far out, and the centre too.", "Densities of states are of both spins, and are converged to about 5%, except beside narrow peaks and in dips. Those at the Fermi level are averaged over about 0.1 eV, so beside a steep edge they take in its tail.", "The rest of the states lies in shells that aren't named, such as most elements' outer s, or in no orbital, as between the atoms. Most metals' empty p shells aren't projected on, so their neighbours' counts and shares take in part of that weight.", "These states are calculated without spin–orbit coupling, which would split Te 5p."], "values": {"filled_shells": {"Pd 4d": {"electrons_per_atom": 9.3, "centre_eV": -3.06, "lower_mark_eV": -4.7, "upper_mark_eV": -1.1}, "Zr 4d": {"electrons_per_atom": 3.0, "centre_eV": -2.31, "lower_mark_eV": null, "upper_mark_eV": -0.4}, "Te 5s": {"electrons_per_atom": 1.8, "centre_eV": -11.24, "lower_mark_eV": -11.9, "upper_mark_eV": -6.6}, "Te 5p": {"electrons_per_atom": 4.2, "centre_eV": -2.84, "lower_mark_eV": -5.0, "upper_mark_eV": -0.5}}, "states_at_the_fermi_level_per_eV_per_atom": 0.65, "mean_states_per_eV_per_atom_in_ranges_from_the_fermi_level": {"−1.5 to 0 eV": 0.86, "−0.3 to 0 eV": 0.81, "0 to 0.3 eV": 0.51, "0 to 1.5 eV": 0.26}, "shares_at_the_fermi_level_percent": {"Te 5p": 51, "Pd 4d": 30, "Zr 4d": 14, "Te 5s": 1, "the rest": 4}, "states_at_the_fermi_level_per_eV_per_atom_of_its_element": {"Pd 4d": 0.59, "Zr 4d": 0.54, "Te 5s": 0.013, "Te 5p": 0.67}}, "structure": {"cell": {"a": 7.452, "b": 4.02, "c": 10.548, "beta": 102.65}, "sites": [["Pd", "2e", 0.0608, 0.25, 0.4282], ["Pd", "2e", 0.5927, 0.25, 0.0878], ["Zr", "2e", 0.205, 0.25, 0.7055], ["Te", "2e", 0.5842, 0.25, 0.8307], ["Te", "2e", 0.7066, 0.25, 0.488], ["Te", "2e", 0.9678, 0.25, 0.1638]], "relaxed_in": "r²SCAN+rVV10", "starting_structure": "a calculated one from the Alexandria database"}, "ground_state": {"method": "r²SCAN+rVV10", "program": "our DFT code", "energy_above_hull_meV_per_atom": 50, "magnetic_order": "none"}, "notes_on_the_results": {"notes": ["Part of Zr 4d lies far down, among the s bands, which pull its lower mark down to −6.7 eV, so that isn't given as a value.", "Within 1.5 eV of the Fermi level the density of states, per eV and atom and averaged over about 0.1 eV, is highest (1.14) at −1.00 eV. Within 1.5 eV of the Fermi level it is lowest (0.080) at +1.20 eV."]}, "run_times": {"this_property": ["Our DFT code, r²SCAN+rVV10 single point with density of states (12 atoms, 180 k-points, 1,008-point k-mesh for the density of states): 68 s on 16 vCPUs (Intel Xeon)."]}}